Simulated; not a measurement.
{"formula": "C9H4FeN2O4", "space_group": "P2_1/c", "property": "refractive index and optical absorption", "method": {"name": "r²SCAN+rVV10 by independent particles, moved to HSE06's gap, without excitons, local fields, phonons or spin–orbit coupling", "program": "dft", "known_error": "We have no test on magnets, and in our tests on 54 other crystals with direct gaps over 1.2 eV, it missed the refractive index measured below the gap by 3% on average."}, "notes": ["The onsets share the error of HSE06's gap. In our tests on 44 magnetic insulators of 3d metals, HSE06 missed the measured gap, mostly an edge of absorption, by 0.7 eV on average, and was usually too wide.", "Coordinates of k are in the reciprocal axes of the conventional cell.", "The remaining notes are on the crystal's structure and ground state.", "Without a U, the gap in r²SCAN+rVV10 of a compound with moments on an open d shell can be several times too narrow.", "r²SCAN+rVV10 can choose the wrong magnetic order, or give one to a crystal that really has none."], "caution": "Some of these results are doubtful; see the notes after them.", "structure": {"cell": {"a": 9.969, "b": 5.958, "c": 15.382, "beta": 121.98}, "sites": [["Fe", "4e", 0.0743, 0.2196, 0.3287], ["C", "4e", 0.1359, 0.5979, 0.4716], ["C", "4e", 0.1861, 0.0605, 0.7029], ["C", "4e", 0.2514, 0.6292, 0.8068], ["C", "4e", 0.3486, 0.0054, 0.79], ["C", "4e", 0.354, 0.0898, 0.0413], ["C", "4e", 0.378, 0.6984, 0.3444], ["C", "4e", 0.3839, 0.61, 0.5979], ["C", "4e", 0.4684, 0.1605, 0.8169], ["C", "4e", 0.4732, 0.2472, 0.0711], ["O", "4e", 0.0729, 0.0651, 0.7228], ["O", "4e", 0.1414, 0.6308, 0.713], ["O", "4e", 0.1618, 0.1034, 0.6175], ["O", "4e", 0.261, 0.0138, 0.3706], ["N", "4e", 0.1965, 0.0915, 0.9618], ["N", "4e", 0.2429, 0.7237, 0.5507], ["H", "4e", 0.0145, 0.6501, 0.4228], ["H", "4e", 0.2194, 0.6257, 0.0726], ["H", "4e", 0.4458, 0.1848, 0.2741], ["H", "4e", 0.45, 0.0951, 0.5309]], "relaxed_in": "r²SCAN+rVV10", "starting_structure": "a measured one from the Crystallography Open Database"}, "values": {"refractive_index_at_long_wavelengths": 1.83, "electronic_permittivity": 3.34, "refractive_index_at_589_nm": 1.87, "refractive_index_at_589_nm_by_polarisation": {"at 14° from c": 1.7, "along b": 1.84, "at 46° from a": 2.05}, "birefringence_at_long_wavelengths": 0.315, "birefringence_at_589_nm": 0.349, "abbe_number": 25, "onset_of_direct_absorption_at_1_per_μm_eV": 3.2, "onset_above_band_gap_eV": 0.04, "onset_of_direct_absorption_at_10_per_μm_eV": 5.22, "direct_absorption_at_589_nm_per_μm": 0, "efficiency_of_an_ideal_solar_cell_0.5_μm_thick_by_direct_absorption_percent": 1.9}, "ground_state": {"method": "r²SCAN+rVV10", "program": "dft", "energy_above_hull_meV_per_atom": 190, "magnetic_order": "antiferromagnetic"}, "notes_on_the_results": {"notes": ["Every transition is moved up by 2.08 eV, which makes the least direct gap 3.20 eV, as in HSE06. The band gap in HSE06 is 3.16 eV, and without phonons nothing is absorbed between the two.", "The transition across r²SCAN+rVV10's least direct gap, at the zone-boundary point k = (0, 0.5, 0), is weak: its Kane energy 2|p|²/m is 0.01 eV, as a mean over polarisations. Several states lie at each end, and the Kane energy is summed over those at one end. The first transition at that point whose mean Kane energy is 1 eV or more lies 2.77 eV higher.", "The polarisations' onsets lie close together: their spread, from where one reaches 1 per μm to where all do, is 0.03 eV.", "Up to 10 eV, the mean ε₂, smoothed by 0.1 eV, has peaks of 0.24 at 3.7 eV, 0.43 at 4.8 eV, 6.6 at 6.3 eV and 2.0 at 8.8 eV.", "Sunlight (AM1.5G) offers 1.2 mA/cm² above the band gap of 3.16 eV, of which a film 500 nm thick on a mirror, with no reflection at its front, absorbs 0.7. With only the radiative loss of a perfect absorber with that gap, a film's efficiency would be 1.9%. That is as uncertain as the absorption near the edge.", "The shift exceeds the gap that it corrects, so the strength of the absorption near the edge is uncertain. Where that absorption is strong, the index is uncertain too, even at long wavelengths. In a magnet one shift for all transitions is crude, and those within an ion's own shell, which colour many such crystals, are missing. Local fields would lower the index and the absorption most for light polarised perpendicular to its layers. In our tests on four layered semiconductors, that index less the one within the layers was 0.2 to 0.6 too high, so a large birefringence may be half the real one, and a small one many times too small or of the wrong sign."]}, "run_times": {"this_property": ["HSE06 single point with band energies (80 atoms, 12 k-points, bands at 6 k-points, spin-polarised): 2.8 min on 32 vCPUs (AMD EPYC).", "r²SCAN+rVV10 single point with independent-particle optics (80 atoms, 60 k-points, 30-point k-mesh for the optics, 390 bands, k·p interpolation between the k-points, spin-polarised): 4.8 min on 16 vCPUs (AMD EPYC).", "r²SCAN+rVV10 single point with independent-particle optics (80 atoms, 60 k-points, 1 k-point for the optics, 115 empty bands, spin-polarised): 8.3 min on 16 vCPUs (AMD EPYC).", "Together these used 5.0 vCPU-hours."]}}